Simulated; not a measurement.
{"formula": "Ag2Pd3Se6", "space_group": "C2/m", "property": "band gap", "method": {"name": "HSE06, without phonons or spin–orbit coupling", "program": "dft", "known_error": "In our tests HSE06 closed several narrow gaps, of up to 0.3 eV, and an optical one of 0.75 eV. A zero can also be false where the real crystal has a lower symmetry."}, "notes": ["The calculation keeps the crystal's symmetry, so it could miss a gap that needs orbitals or charges to order, or atoms to pair."], "structure": {"cell": {"a": 6.468, "b": 11.17, "c": 6.772, "beta": 107.85}, "sites": [["Ag", "4g", 0, 0.1681, 0], ["Pd", "2c", 0, 0, 0.5], ["Pd", "4h", 0, 0.3356, 0.5], ["Se", "4i", 0.2601, 0, 0.2919], ["Se", "8j", 0.2257, 0.1721, 0.7171]], "relaxed_in": "r²SCAN", "starting_structure": "a calculated one from the Alexandria database"}, "values": {"band_gap_eV": 0.0}, "ground_state": {"method": "r²SCAN", "program": "dft", "energy_above_hull_meV_per_atom": 49, "band_gap_eV": 0.0, "magnetic_order": "none"}, "run_times": {"this_property": ["HSE06 single point with band energies (11 atoms, 84 k-points, bands at 13 k-points): 63 s on 16 vCPUs (Intel Xeon).", "HSE06 single point (11 atoms, 84 k-points): 24 s on 16 vCPUs (AMD EPYC).", "Together these used 23 vCPU-minutes."]}}